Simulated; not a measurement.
{"formula": "SmS", "space_group": "Fm-3m", "property": "the elastic constants, and the bulk, shear and Young's moduli", "method": {"name": "small strains, starting from the crystal as relaxed in LDA", "program": "our DFT code", "run_in": "LDA", "as_run": ["Our DFT code strained the relaxed crystal, in LDA."], "in_general": "The cell is strained slightly along each independent direction, its atoms are relaxed, and the elastic constants are read from the stresses, in the ground state's own method and magnetic order. The moduli are Hill's means for a dense polycrystal at 0 K. They say how a perfect crystal gives at first, and nothing of when it yields or breaks. Our DFT code, VASP or ABINIT gives the forces and stresses, and our own scripts fit the constants to them. Outside our DFT code they also relax the atoms, and they correct VASP's stress for its cutoff.", "caveats": ["The ground state's runs didn't search the filling of the open d or f shell, so a state of lower energy, perhaps with a gap, may have been missed.", "Its ground states have the 4f electrons of Sm in the valence, without multiplets, so a moment is a spin moment alone. The real Sm²⁺ ion has no moment in its ground state, since its orbital moment cancels its spin. So the magnetic order here isn't real, though in our tests with r²SCAN+U it moved the gap by 0.5 eV."]}, "notes": ["Our DFT code strained the relaxed crystal, in LDA."], "values": {"bulk_modulus_in_GPa": 73, "shear_modulus_in_GPa": 51, "Young's_modulus_in_GPa": 124}, "structure": {"cell": {"a": 5.627}, "sites": [["Sm", "4a", 0, 0, 0], ["S", "4b", 0.5, 0.5, 0.5]], "relaxed_in": "LDA", "starting_structure": "a measured one from the Crystallography Open Database"}, "notes_on_the_results": {"notes": ["Elastic constants in GPa (atoms relaxed under strains of about 2%): C₁₁ = 201, C₁₂ = 8.8, C₄₄ = 32.6.", "A polycrystal, by Hill's mean: bulk modulus 73.0 GPa, shear modulus 51.2 GPa, Young's modulus 124 GPa, Poisson's ratio 0.22."]}, "run_times": {"this_calculation": ["Our DFT code, LDA relaxation in a fixed cell for the elastic constants, 2 runs (2 atoms, 21×21×21 k-mesh, spin-polarised, 1 step): 54 to 73 s each on 16 vCPUs (Intel Xeon).", "Our DFT code, LDA relaxation in a fixed cell for the elastic constants (2 atoms, 21×21×21 k-mesh, spin-polarised, 1 step): 36 s on 4 vCPUs (Intel Xeon).", "Together these used 36 vCPU-minutes."]}}